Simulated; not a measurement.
{"formula": "Tl2WF6", "space_group": "P2_1/c", "property": "orbital make-up of the electronic states", "method": {"name": "r²SCAN+U (U = 3 eV on W), with Löwdin's projections of the states", "program": "our DFT code", "known_error": "In our tests on eleven compounds of Cr to Ni, VASP's U, which acts on other orbitals than our DFT code's, gave the d states 1 to 9 points more of the valence edge, in one made the lowest empty state another band's, and moved the d states' centre up by up to 0.4 eV and the anion's p down by up to 0.6 in the five where those were compared, while another choice of orbitals often changes a share by 10 to 60% of itself."}, "notes": ["Our DFT code projects the states on free atoms' orbitals, made orthogonal by Löwdin's method, and our own script averages over energy, so counts and shares are approximate.", "A shell's centre is the mean energy of the middle 80% of its filled states, over all its element's atoms, and its marks are the means around their 10% and 90% points. Its count includes its share of the bonds, so a formally empty shell has one too.", "What a shell has below the lowest energy that is counted, as in the 2s bands of N, O and F, is left out, so its count can be short.", "Energies are from the valence-band top, and states are counted down to −12 eV, or −17 for Tl 6s. A shell may have gaps between its marks, so its centre is a mean and needn't be a level. Weight in a distant band can pull a mark far out, and the centre too.", "The U lowers the filled states of the shell that it acts on and raises the empty ones, so these figures depend on its size.", "The shares of the highest filled and the lowest empty state are means over any states that are degenerate with them. Those within 0.3 eV can differ, since a flatter band nearby can outweigh that state.", "The rest of the states lies in shells that aren't named, such as most elements' outer s, or in no orbital, as between the atoms. Most metals' empty p shells aren't projected on, so their neighbours' counts and shares take in part of that weight.", "These states are calculated without spin–orbit coupling, which would split Tl 6p and W 5d.", "The remaining notes are on the crystal's structure and ground state.", "The gap in r²SCAN+U may be too narrow, but a U on Mo or W can also open a gap in a crystal that is really a metal.", "The magnetic orders were compared without spin–orbit coupling, which is strong on W, and can change which is lowest.", "r²SCAN+U can choose the wrong magnetic order, or give one to a crystal that really has none."], "caution": "The crystal's structure or ground state is in some doubt; see the notes after the results.", "structure": {"cell": {"a": 6.219, "b": 7.797, "c": 7.965, "beta": 118.02}, "sites": [["Tl", "4e", 0.3186, 0.0622, 0.6883], ["W", "2a", 0, 0, 0], ["F", "4e", 0.1052, 0.0437, 0.2689], ["F", "4e", 0.1878, 0.7132, 0.5674], ["F", "4e", 0.3071, 0.1161, 0.0242]], "relaxed_in": "r²SCAN+U (U = 3 eV on W)", "starting_structure": "a calculated one from the Alexandria database"}, "values": {"filled_shells": {"Tl 6s": {"electrons_per_atom": 1.9, "centre_eV": -3.58, "lower_mark_eV": -6.5, "upper_mark_eV": -2.3}, "Tl 6p": {"electrons_per_atom": 0.4, "centre_eV": -5.03, "lower_mark_eV": -6.7, "upper_mark_eV": -2.3}, "W 5d": {"electrons_per_atom": 3.3, "centre_eV": -3.98, "lower_mark_eV": -6.9, "upper_mark_eV": -0.1}, "F 2p": {"electrons_per_atom": 5.6, "centre_eV": -4.96, "lower_mark_eV": -6.6, "upper_mark_eV": -3.7}}, "shares_within_0.3_eV_of_the_valence_band_top_percent": {"W 5d": 63, "F 2p": 33, "Tl 6p": 2, "Tl 6s": 1, "the rest": 1}, "shares_within_0.3_eV_of_the_conduction_band_bottom_percent": {"W 5d": 76, "F 2p": 19, "Tl 6p": 2, "the rest": 3}, "shares_of_the_highest_filled_state_percent": {"W 5d": 59, "F 2p": 38, "Tl 6s": 2, "the rest": 2}, "shares_of_the_lowest_empty_state_percent": {"W 5d": 74, "F 2p": 18, "Tl 6p": 3, "the rest": 4}, "other_spins_edge_below_the_valence_band_top_eV": 2.09, "other_spins_edge_above_the_conduction_band_bottom_eV": 0.72, "top_and_bottom_have_opposite_spins": false}, "ground_state": {"method": "r²SCAN+U", "program": "our DFT code", "energy_above_hull_meV_per_atom": 0, "magnetic_order": "ferromagnetic", "kind_of_order_is_decided_in_this_method": false}, "notes_on_the_results": {"notes": ["The remaining notes are on the crystal's structure and ground state.", "The lowest calculated mixture of competing phases rests on the fitted energy of W, with which that metal's compounds are usually off by 0.1 eV for each of its atoms, and seldom by over 0.3. Alloys and other metal-rich compounds of W are left out in r²SCAN+U, and one of them might lower the mixture.", "The magnetic order is undecided, since the lowest states are too close to rank with confidence.", "The gap depends on the order: in r²SCAN+U and on the same k-points, another state, with opposed spins and no net moment, has a gap that is 0.06 eV wider.", "The electrons with a U may settle in several states, and this is the lowest that a search found in this cell."]}, "run_times": {"this_property": ["Our DFT code, r²SCAN+U single point with density of states (18 atoms, 80 k-points, 560-point k-mesh for the density of states, spin-polarised): 1.9 min on 16 vCPUs (Intel Xeon)."]}}